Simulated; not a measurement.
{"formula": "Ba4OCl6", "space_group": "P6_3mc", "property": "effective masses", "method": {"name": "r²SCAN+rVV10 without spin–orbit coupling or phonons, as the bare bands' conductivity masses, averaged over each edge's carriers at 300 K", "program": "The DFT code and BoltzTraP2 26.3.1", "known_error": "We have no test on bands as narrow as its holes', whose masses depend strongly on the functional, and whose real carriers often hop as small polarons, while in our tests the electrons' masses of 12 semiconductors were 8% off HSE06's."}, "notes": ["A carrier's mass is the harmonic mean over directions.", "The distance to the next band is the least at one k-point, among the states within 0.1 eV of the edge.", "The remaining notes are on the crystal's structure and ground state.", "The gap of a halide in r²SCAN+rVV10 is typically 25 to 35% too narrow, by our tests."], "structure": {"cell": {"a": 9.968, "c": 7.487}, "sites": [["Ba", "2b", "1/3", "2/3", 0], ["Ba", "6c", 0.1955, 0.8045, 0.4349], ["O", "2b", "1/3", "2/3", 0.3333], ["Cl", "6c", 0.1448, 0.8552, 0.0325], ["Cl", "6c", 0.4716, 0.5284, 0.7199]], "relaxed_in": "r²SCAN+rVV10", "starting_structure": "a measured one from the Crystallography Open Database"}, "values": {"electron_mass_mₑ": 0.57, "electron_masses_by_direction_mₑ": {"in the ab plane": 0.66, "along c": 0.44}, "electron_density_of_states_mass_mₑ": 0.54, "effective_density_of_conduction_states_at_300_K_per_cm3": 9.9e+18, "conduction_bottom_at": "Γ", "distance_to_the_next_conduction_band_eV": 0.14, "hole_mass_mₑ": 11, "hole_masses_by_direction_mₑ": {"in the ab plane": 9.8, "along c": 16}, "hole_density_of_states_mass_mₑ": 14, "effective_density_of_valence_states_at_300_K_per_cm3": 1.3e+21, "valence_top_at": "H", "distance_to_the_next_valence_band_eV": 0.0}, "ground_state": {"method": "r²SCAN+rVV10", "program": "dft", "energy_above_hull_meV_per_atom": 0, "magnetic_order": "none"}, "notes_on_the_results": {"notes": ["Two bands meet at the valence top."]}, "run_times": {"this_property": ["r²SCAN+rVV10 single point with band energies, 5 runs (22 atoms, 3×3×3 k-mesh): from 16 s (bands at 20 k-points) to 1.8 min (bands at 320 k-points) on 16 vCPUs (AMD EPYC), summing to 5.4 min.", "BoltzTraP2, band interpolation and Boltzmann transport (22 atoms, 10 bands, 135 irreducible k-points): 4 s on 4 vCPUs (AMD EPYC).", "Together these used 86 vCPU-minutes."]}}